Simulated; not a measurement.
{"material": "amorphous Zn₀.₇Y₀.₃O₀.₇N₀.₃ on 4H-SiC", "family": "amorphous insulators on GaN and silicon carbide", "design": {"channel": "4H-SiC", "host": "Zn", "guest": "Y", "share": 0.3, "nitrogen": 0.3}, "what": "one cell of amorphous Zn₀.₇Y₀.₃O₀.₇N₀.₃", "formula": "Y19Zn44N19O44", "method": "Quenched from the melt with the learned potential PET-MAD, which also gave the vibrations, and relaxed with its cell in r²SCAN (our DFT code). The gap with vibrations is from one snapshot, so its difference from the gap at rest is noisy. A gap is at Γ. It passes over one filled level for every 20 anions, and up to as many empty ones that are spread over fewer than ten atoms. The optical permittivity is from r²SCAN in VASP.", "check_against_measurements": {"summary": "Barriers for holes were compared with 18 photoemission values from three groups, mostly of simple oxides on GaN. A change of insulator within one group's values was 0.63 eV off, against 1.03 eV for predicting no change, but among the metal oxides alone it was hardly better than predicting no change. Barriers for electrons failed the same check (1.6 eV off, no better than no change), and oxynitrides, the interface's own dipole and the other properties are unchecked.", "properties": {"barrier for holes": {"bar": "missed, with an error in a change of 0.63 eV, where 0.5 was allowed and predicting no change gives 1.03", "least_change_taken_as_resolved": "0.65 eV"}}, "failed": {"barrier for electrons": "an error in a change of 1.63 eV, against a bar of 0.50 and 1.60 for predicting no change"}}, "caveats": ["The hybrid's gaps of these glasses can miss those of real films by about 2 eV either way. Silica's is 9.9 eV against a measured 8.9 (Afanas'ev and Stesmans, 2000), and MgO's barriers on GaN are 2.3 eV for holes and 0.1 for electrons, against a measured 1.2 and 2.8 (Supardan and colleagues, 2019)."], "caution": "Some of these results are doubtful; see the notes after them.", "quench_ps": 13.8, "partly_crystallised": false, "density_g_cm3": 4.946, "optical_permittivity_zz": 4.648, "gap_ev": {"r2scan": 1.493, "hse06": 2.298, "dielectric_dependent_pbe0": 2.757, "dielectric_dependent_pbe0_with_vibrations": 2.592}, "cations": {"Y": {"anions_around": 5.684, "median_bond_angstrom": 2.29}, "Zn": {"anions_around": 3.295, "median_bond_angstrom": 1.959}}, "largest_force_left_ev_angstrom": 0.022, "structure_from_learned_potential": {"lattice_angstrom": [[12.33, 0.0, 0.0], [0.0, 12.33, 0.0], [0.0, 0.0, 12.33]], "sites_fractional": [["Zn", 0.8228, 0.9688, 0.6863], ["N", 0.9193, 0.0331, 0.3252], ["Zn", 0.1236, 0.3162, 0.1006], ["Zn", 0.9646, 0.4, 0.47], ["O", 0.0326, 0.6478, 0.5991], ["Zn", 0.3778, 0.904, 0.4948], ["Zn", 0.1228, 0.7408, 0.299], ["Zn", 0.601, 0.7549, 0.4106], ["O", 0.6442, 0.1522, 0.8337], ["Y", 0.6068, 0.8651, 0.0641], ["Zn", 0.0849, 0.5404, 0.2272], ["N", 0.3853, 0.0476, 0.7554], ["O", 0.9894, 0.9532, 0.9918], ["Y", 0.2355, 0.7491, 0.8436], ["O", 0.9083, 0.2553, 0.7787], ["Y", 0.8523, 0.6635, 0.5905], ["Zn", 0.3828, 0.9351, 0.2606], ["N", 0.1319, 0.8537, 0.7409], ["Y", 0.5731, 0.6219, 0.1757], ["Y", 0.8387, 0.7187, 0.3172], ["Y", 0.6133, 0.3395, 0.2177], ["Y", 0.0864, 0.2562, 0.8026], ["N", 0.2669, 0.329, 0.1827], ["Zn", 0.7325, 0.3375, 0.4626], ["Zn", 0.04, 0.5119, 0.6709], ["O", 0.9102, 0.7924, 0.465], ["O", 0.7728, 0.2968, 0.1465], ["Y", 0.5114, 0.2755, 0.859], ["Zn", 0.6243, 0.5502, 0.7644], ["O", 0.5125, 0.623, 0.8457], ["Y", 0.085, 0.8339, 0.564], ["O", 0.3426, 0.5719, 0.54], ["Zn", 0.4012, 0.1513, 0.3317], ["O", 0.2578, 0.1956, 0.3788], ["N", 0.4335, 0.1745, 0.9939], ["O", 0.2938, 0.5955, 0.7613], ["O", 0.8553, 0.8061, 0.707], ["Zn", 0.8708, 0.6027, 0.8818], ["Y", 0.4385, 0.6638, 0.664], ["Zn", 0.2052, 0.3421, 0.3471], ["Zn", 0.0097, 0.0959, 0.2324], ["N", 0.8447, 0.4564, 0.9167], ["Zn", 0.8641, 0.1727, 0.3706], ["Zn", 0.2831, 0.4769, 0.1923], ["Zn", 0.2584, 0.5002, 0.6396], ["N", 0.2323, 0.6041, 0.2418], ["O", 0.7204, 0.7084, 0.1577], ["O", 0.4273, 0.2994, 0.7037], ["N", 0.7411, 0.0119, 0.1049], ["O", 0.9086, 0.8181, 0.179], ["O", 0.234, 0.6252, 0.9821], ["N", 0.5878, 0.4644, 0.0832], ["Y", 0.3499, 0.6682, 0.3912], ["Zn", 0.0794, 0.0787, 0.0035], ["O", 0.5077, 0.9275, 0.9327], ["O", 0.5265, 0.9639, 0.1822], ["O", 0.899, 0.4696, 0.6039], ["O", 0.3366, 0.0667, 0.1979], ["Zn", 0.4865, 0.7812, 0.8691], ["N", 0.086, 0.1657, 0.1319], ["Zn", 0.8189, 0.9767, 0.9749], ["N", 0.2372, 0.9487, 0.5361], ["Zn", 0.1024, 0.5859, 0.4604], ["Zn", 0.7605, 0.1553, 0.1179], ["Zn", 0.3609, 0.291, 0.0608], ["O", 0.8584, 0.0178, 0.832], ["Zn", 0.2757, 0.9361, 0.6965], ["Zn", 0.608, 0.5393, 0.4604], ["N", 0.121, 0.4236, 0.4506], ["Y", 0.7992, 0.39, 0.7342], ["O", 0.9457, 0.7212, 0.9358], ["O", 0.1071, 0.3673, 0.9503], ["N", 0.1742, 0.1884, 0.6318], ["O", 0.0062, 0.4268, 0.1515], ["N", 0.1494, 0.4155, 0.7183], ["O", 0.1561, 0.8292, 0.1831], ["O", 0.5359, 0.186, 0.2551], ["Zn", 0.22, 0.1589, 0.2115], ["O", 0.4504, 0.0164, 0.4018], ["Y", 0.6084, 0.0228, 0.3284], ["Zn", 0.8946, 0.359, 0.2345], ["Zn", 0.5885, 0.8717, 0.5884], ["Zn", 0.0636, 0.0832, 0.6219], ["O", 0.4865, 0.723, 0.0645], ["N", 0.4819, 0.7867, 0.5137], ["O", 0.3738, 0.8053, 0.7548], ["Y", 0.5619, 0.0015, 0.78], ["Zn", 0.4976, 0.5212, 0.9629], ["O", 0.7077, 0.8671, 0.3513], ["Y", 0.835, 0.9533, 0.4678], ["O", 0.3896, 0.4045, 0.9421], ["O", 0.2746, 0.8646, 0.9754], ["Y", 0.3286, 0.0289, 0.9268], ["O", 0.5942, 0.8127, 0.7414], ["O", 0.7698, 0.608, 0.7508], ["O", 0.5248, 0.6227, 0.3452], ["Y", 0.2426, 0.4821, 0.887], ["Zn", 0.7104, 0.4439, 0.9898], ["O", 0.6351, 0.4059, 0.832], ["Y", 0.9782, 0.8684, 0.8261], ["O", 0.1777, 0.7246, 0.442], ["N", 0.8671, 0.3246, 0.3804], ["Zn", 0.8385, 0.9548, 0.2137], ["O", 0.3703, 0.7891, 0.2674], ["Zn", 0.967, 0.4271, 0.9955], ["Zn", 0.7312, 0.7694, 0.7988], ["Zn", 0.0399, 0.8628, 0.1019], ["Zn", 0.7938, 0.1586, 0.812], ["Zn", 0.4808, 0.0998, 0.1173], ["Zn", 0.1524, 0.3295, 0.5734], ["Zn", 0.549, 0.3628, 0.6304], ["Zn", 0.6825, 0.144, 0.5797], ["N", 0.6893, 0.2959, 0.6056], ["O", 0.7438, 0.8299, 0.9461], ["Zn", 0.836, 0.7483, 0.0518], ["Y", 0.2975, 0.7432, 0.107], ["O", 0.1689, 0.1244, 0.8901], ["O", 0.7309, 0.6474, 0.4516], ["O", 0.9965, 0.6262, 0.3221], ["Zn", 0.3268, 0.1754, 0.6924], ["O", 0.727, 0.113, 0.4229], ["N", 0.9566, 0.9882, 0.5977], ["N", 0.6812, 0.9925, 0.6183], ["O", 0.6313, 0.4142, 0.3685], ["O", 0.5656, 0.5249, 0.6157], ["Zn", 0.2316, 0.0954, 0.4965]]}, "structure_after_r2scan": {"lattice_angstrom": [[12.073, -0.118, 0.155], [-0.118, 12.402, -0.059], [0.155, -0.059, 12.415]], "sites_fractional": [["Zn", 0.8267, 0.9665, 0.6889], ["N", 0.9207, 0.0336, 0.3249], ["Zn", 0.1265, 0.3214, 0.1022], ["Zn", 0.9621, 0.3992, 0.4701], ["O", 0.0311, 0.647, 0.5964], ["Zn", 0.3825, 0.9074, 0.4986], ["Zn", 0.116, 0.7432, 0.3042], ["Zn", 0.6025, 0.7534, 0.4104], ["O", 0.6404, 0.1463, 0.8313], ["Y", 0.6103, 0.8707, 0.0556], ["Zn", 0.0883, 0.5438, 0.2228], ["N", 0.3849, 0.0483, 0.7534], ["O", 0.9934, 0.952, 0.9976], ["Y", 0.2278, 0.7488, 0.8444], ["O", 0.9077, 0.2554, 0.7775], ["Y", 0.8489, 0.662, 0.5898], ["Zn", 0.3886, 0.9237, 0.259], ["N", 0.1295, 0.8547, 0.7421], ["Y", 0.5555, 0.6396, 0.1731], ["Y", 0.8385, 0.7204, 0.317], ["Y", 0.603, 0.3485, 0.2226], ["Y", 0.0868, 0.2574, 0.8034], ["N", 0.2706, 0.3285, 0.1875], ["Zn", 0.7255, 0.3298, 0.4665], ["Zn", 0.035, 0.5136, 0.671], ["O", 0.9109, 0.7928, 0.463], ["O", 0.7657, 0.3051, 0.1472], ["Y", 0.5065, 0.2692, 0.8538], ["Zn", 0.6224, 0.5456, 0.7647], ["O", 0.5046, 0.614, 0.8421], ["Y", 0.0823, 0.8362, 0.5661], ["O", 0.3454, 0.5742, 0.5375], ["Zn", 0.4047, 0.1433, 0.3341], ["O", 0.262, 0.1974, 0.3813], ["N", 0.428, 0.1709, 0.9936], ["O", 0.2871, 0.6007, 0.7572], ["O", 0.8602, 0.8051, 0.7059], ["Zn", 0.8726, 0.5988, 0.8814], ["Y", 0.4403, 0.667, 0.6672], ["Zn", 0.2084, 0.3414, 0.3486], ["Zn", 0.0147, 0.1002, 0.2339], ["N", 0.8437, 0.4533, 0.9185], ["Zn", 0.8645, 0.1727, 0.3694], ["Zn", 0.2905, 0.4759, 0.1967], ["Zn", 0.2565, 0.5031, 0.6371], ["N", 0.239, 0.6049, 0.2405], ["O", 0.7117, 0.7186, 0.1521], ["O", 0.4182, 0.3037, 0.7047], ["N", 0.7467, 0.0174, 0.1101], ["O", 0.9154, 0.8154, 0.1774], ["O", 0.2301, 0.6243, 0.9807], ["N", 0.5807, 0.4756, 0.0903], ["Y", 0.353, 0.6725, 0.393], ["Zn", 0.0793, 0.083, 0.0033], ["O", 0.5056, 0.9294, 0.9311], ["O", 0.528, 0.9649, 0.1746], ["O", 0.8929, 0.4688, 0.603], ["O", 0.3353, 0.0572, 0.2076], ["Zn", 0.4822, 0.7718, 0.8788], ["N", 0.0907, 0.1704, 0.13], ["Zn", 0.8258, 0.9859, 0.9782], ["N", 0.2383, 0.9519, 0.5374], ["Zn", 0.1042, 0.5851, 0.4599], ["Zn", 0.7595, 0.1623, 0.1208], ["Zn", 0.3611, 0.2924, 0.0581], ["O", 0.8666, 0.0207, 0.833], ["Zn", 0.2701, 0.9384, 0.698], ["Zn", 0.6051, 0.5377, 0.4605], ["N", 0.1221, 0.424, 0.4514], ["Y", 0.7959, 0.3857, 0.7359], ["O", 0.9517, 0.7169, 0.936], ["O", 0.1097, 0.3671, 0.9518], ["N", 0.1744, 0.1919, 0.6319], ["O", 0.0059, 0.4294, 0.151], ["N", 0.144, 0.4185, 0.7182], ["O", 0.1643, 0.8325, 0.1942], ["O", 0.5398, 0.1856, 0.2503], ["Zn", 0.227, 0.1597, 0.2081], ["O", 0.4583, 0.0089, 0.3958], ["Y", 0.6178, 0.0238, 0.3151], ["Zn", 0.8915, 0.3616, 0.2358], ["Zn", 0.5923, 0.8668, 0.588], ["Zn", 0.0614, 0.088, 0.6198], ["O", 0.4828, 0.7295, 0.0409], ["N", 0.4803, 0.7862, 0.5145], ["O", 0.3747, 0.8067, 0.7652], ["Y", 0.5589, 0.9939, 0.7775], ["Zn", 0.5, 0.5162, 0.9615], ["O", 0.7102, 0.8674, 0.3483], ["Y", 0.8345, 0.9541, 0.4683], ["O", 0.3873, 0.4006, 0.9411], ["O", 0.2574, 0.8647, 0.9802], ["Y", 0.3251, 0.0247, 0.9249], ["O", 0.5937, 0.8023, 0.7391], ["O", 0.7714, 0.6076, 0.7551], ["O", 0.5282, 0.6179, 0.3459], ["Y", 0.2446, 0.4837, 0.8831], ["Zn", 0.7076, 0.4491, 0.9973], ["O", 0.6306, 0.4038, 0.8366], ["Y", 0.9754, 0.866, 0.8327], ["O", 0.1791, 0.7262, 0.4417], ["N", 0.863, 0.324, 0.3803], ["Zn", 0.8467, 0.9521, 0.2102], ["O", 0.4022, 0.7745, 0.251], ["Zn", 0.9678, 0.4275, 0.996], ["Zn", 0.7314, 0.7671, 0.799], ["Zn", 0.0551, 0.8671, 0.1034], ["Zn", 0.7932, 0.1554, 0.8115], ["Zn", 0.4761, 0.0994, 0.1164], ["Zn", 0.1508, 0.3319, 0.5747], ["Zn", 0.5447, 0.3645, 0.6294], ["Zn", 0.6789, 0.1389, 0.583], ["N", 0.6846, 0.2901, 0.6113], ["O", 0.7555, 0.8364, 0.9419], ["Zn", 0.8389, 0.7503, 0.0506], ["Y", 0.2955, 0.7411, 0.1031], ["O", 0.1682, 0.1247, 0.8855], ["O", 0.7298, 0.6485, 0.452], ["O", 0.9958, 0.6257, 0.3209], ["Zn", 0.3255, 0.1735, 0.6911], ["O", 0.7253, 0.1111, 0.4266], ["N", 0.9584, 0.988, 0.5931], ["N", 0.6846, 0.9883, 0.6206], ["O", 0.6203, 0.4048, 0.3802], ["O", 0.5653, 0.5244, 0.6168], ["Zn", 0.2341, 0.0975, 0.4968]]}, "notes_on_the_results": {"known_limit": "Against 12 measured cases on GaN and SiC, ten of this method's conduction edges were within about 0.8 eV, as often high as low. MgO's was about 3 eV too low, and that of an oxide of Al and Ti 1.5 eV too high. So a change in the barrier for electrons between insulators was no better than predicting none. "}, "run_times": ["r²SCAN and HSE06 on the channel's crystal in our DFT code (8 atoms): 8 s on 16 vCPUs (Intel Xeon).", "melt, quench and vibrations of the glass with PET-MAD, 6 runs (126 atoms): 3,114 to 3,399 s each on 4 vCPUs (AMD EPYC).", "r²SCAN relaxation of the glass in our DFT code, 6 runs (126 atoms): 199 to 712 s each on 16 vCPUs (AMD EPYC, Intel Xeon).", "levels of the glass in our DFT code, once with HSE06 and twice with dielectric-dependent PBE0, 6 runs (126 atoms): 423 to 978 s each on 16 vCPUs (AMD EPYC, Intel Xeon).", "melt and quench of the insulator on the channel with PET-MAD, 10 runs (298 atoms): 937 to 2,145 s each on 16 vCPUs (AMD EPYC).", "r²SCAN relaxation of the stack in our DFT code, 10 runs (394 atoms): 238 to 745 s each on 16 vCPUs (AMD EPYC, Intel Xeon)."]}